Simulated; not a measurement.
{"formula": "Ca2MgO3", "space_group": "Immm", "property": "orbital make-up of the electronic states", "method": {"name": "r²SCAN, with Löwdin's projections of the states", "program": "our DFT code", "known_error": "In our tests on 61 crystals, our DFT code and VASP agreed within 0.05 eV on a centre and 1 point on a share nine times in ten, but another choice of orbitals often changes a share by 10 to 60% of itself, and typically moves a centre by 0.1 eV, or by 0.3 for an early metal's d and 0.7 for a metal's p."}, "notes": ["Our DFT code projects the states on free atoms' orbitals, made orthogonal by Löwdin's method, and our own script averages over energy, so counts and shares are approximate.", "A shell's centre is the mean energy of the middle 80% of its filled states, over all its element's atoms, and its marks are the means around their 10% and 90% points. Its count includes its share of the bonds, so a formally empty shell has one too.", "What a shell has below the lowest energy that is counted, as in the 2s bands of N, O and F, is left out, so its count can be short.", "Energies are from the valence-band top, and states are counted down to −12 eV. A shell may have gaps between its marks, so its centre is a mean and needn't be a level. Weight in a distant band can pull a mark far out, and the centre too.", "The shares of the highest filled and the lowest empty state are means over any states that are degenerate with them. Those within 0.3 eV can differ, since a flatter band nearby can outweigh that state.", "The rest of the states lies in shells that aren't named, such as most elements' outer s, or in no orbital, as between the atoms. Most metals' empty p shells aren't projected on, so their neighbours' counts and shares take in part of that weight.", "The empty d shell of Ca is projected on for the shares, and not for the counts.", "The d shell of Ca is wide enough to take in part of the neighbours' states, so its weight in the filled states can be too high.", "The remaining notes are on the crystal's structure and ground state.", "The gap in r²SCAN is typically 20 to 30% too narrow, by our tests."], "structure": {"cell": {"a": 3.237, "b": 4.675, "c": 9.793}, "sites": [["Ca", "4i", 0, 0, 0.3343], ["Mg", "2a", 0, 0, 0], ["O", "2d", 0.5, 0, 0.5], ["O", "4j", 0.5, 0, 0.1514]], "relaxed_in": "r²SCAN", "starting_structure": "a calculated one from the Alexandria database"}, "values": {"filled_shells": {"O 2p": {"electrons_per_atom": 5.4, "centre_eV": -1.27, "lower_mark_eV": -2.5, "upper_mark_eV": -0.5}}, "shares_within_0.3_eV_of_the_valence_band_top_percent": {"O 2p": 96, "Ca 3d": 3, "the rest": 2}, "shares_within_0.3_eV_of_the_conduction_band_bottom_percent": {"Ca 3d": 94, "O 2p": 2, "the rest": 4}, "shares_of_the_highest_filled_state_percent": {"O 2p": 98, "the rest": 2}, "shares_of_the_lowest_empty_state_percent": {"Ca 3d": 94, "O 2p": 2, "the rest": 4}}, "ground_state": {"method": "r²SCAN", "program": "our DFT code", "energy_above_hull_meV_per_atom": 94, "magnetic_order": "none"}, "run_times": {"this_property": ["Our DFT code, r²SCAN single point with density of states, 2 runs (6 atoms, 8×8×8 k-mesh, 18×18×18 k-mesh for the density of states): 10 to 12 s each on 16 vCPUs (AMD EPYC).", "Of these, the runs added for the analysis of the shells (methods run: r²SCAN) used 2.7 vCPU-minutes.", "Of these, the runs added for the analysis of the band edges (methods run: r²SCAN) used 3.2 vCPU-minutes.", "A calculation may also rest on runs that weren't added for it."]}}